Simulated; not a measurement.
{"formula": "ZrPd3In2", "space_group": "P-3m1", "property": "Bader charges", "method": {"name": "r²SCAN, with Bader's analysis of the density", "program": "our DFT code", "known_error": "In our tests on over 100 crystals, our DFT code's and VASP's mean charges of an element differed by 0.01 e in the median, and by about 0.3 e at most, in perchlorates, where our DFT code's match a calculation with all the electrons."}, "notes": ["Sites are numbered by element in the order of the structure's list, and are given only where an element's atoms differ by 0.05 e or more.", "A Bader charge is not an oxidation state: in a salt it's usually smaller, and in an alloy it also counts how the atoms share the space.", "Our own script averages the atoms' charges, and gives any maximum of the density on a bond between two like atoms of a non-metal or metalloid to those atoms.", "Electrons between the atoms, as in an electride, count as an atom's unless the density has a maximum there."], "values": {"mean_charges_e": {"Zr": 1.71, "Pd": -0.87, "In": 0.45}, "charges_of_unlike_sites_e": {"Pd1": -0.88, "Pd2": -0.72, "Pd3": -1.02, "In1": 0.29, "In2": 0.62, "In3": 0.45}, "mean_basin_volumes_Å3": {"Zr": 13.6, "Pd": 19.5, "In": 17.1}}, "structure": {"cell": {"a": 4.658, "c": 11.318}, "sites": [["Zr", "2d", "1/3", "2/3", 0.1658], ["Pd", "2c", 0, 0, 0.252], ["Pd", "2d", "1/3", "2/3", 0.4156], ["Pd", "2d", "1/3", "2/3", 0.9136], ["In", "1a", 0, 0, 0], ["In", "1b", 0, 0, 0.5], ["In", "2d", "1/3", "2/3", 0.6679]], "relaxed_in": "r²SCAN", "starting_structure": "a calculated one from the Alexandria database"}, "ground_state": {"method": "r²SCAN", "program": "our DFT code", "energy_above_hull_meV_per_atom": 22, "magnetic_order": "none"}, "run_times": {"this_property": ["Our DFT code, r²SCAN single point with Bader charges (12 atoms, 540 k-points): 34 s on 4 vCPUs (AMD EPYC)."]}}